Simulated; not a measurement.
{"material": "amorphous Zr₅₁Hf₃₅Zn₁₄ oxide", "family": "optical oxide films and glasses", "design": {"base": "Zr", "second": "Hf", "second_percent": 35, "third": "Zn", "third_percent": 14, "fourth": null, "fourth_percent": 0}, "nominal_atomic_percent": {"Hf": 12.24, "O": 65.03, "Zn": 4.9, "Zr": 17.83}, "method": "One cell of this glass, which learned potentials quenched from the melt and DFT then relaxed. One cell's values scatter about the glass's. Springs kept the hot anions from pairing. So fast a quench leaves more disorder than a real glass has, and the composition may really crystallise or unmix. VASP then calculated the cells in r²SCAN+rVV10 at one k-point, without spin. A cell counts as relaxed if no force is over 0.15 eV/Å. A learned potential proposes how the ions follow a strain or a field, and directions in which it slides are pinned. That can leave one cell's modulus a fifth too high. The moduli are Voigt's averages, an upper bound. Neighbours are counted within 1.32 times the cation's usual distance to its three nearest anions, and their means are over the cations. The mean bond length averages each kind of bond's median. The formation energy is from the elements' crystals and molecules, whose runs had their own cutoff and k-meshes, with no correction. The electrons' responses are plain r²SCAN's. The spectrum is of independent electrons on a finer mesh, with the empty bands raised by HSE06's shift. Tauc's line is fitted where α is 30,000 to 200,000 per cm, and no gap is given where it ends well below the cells' lowest transitions. The index is at 633 nm, from ε∞ in a finite field, with that spectrum's dispersion.", "check_against_measurements": {"summary": "Against measurements on dense films and bulk glasses of oxides and oxynitrides, this method's mean error, and its root-mean-square error in a change, were: density 1% low and 5% (45 cases); Young's modulus 18% low and 21% (29 cases); index 1% high and 3% (34 cases); dielectric constant κ 3% low and 37% (76 cases); Tauc gap 13% low and 23% (31 cases, and 1 with no value). Over amorphous materials of all sorts, they were 1% high and 2% for 50 bond lengths, and 1% high and 13% for 53 coordination numbers. No formation energy or thermal conductivity was compared.", "properties": {"density": {"bar": "met", "least_change_taken_as_resolved": "12%"}, "Young's modulus": {"bar": "missed, with an error in a change of 21% (23% among films), against a bar of 11% and 64% for predicting no change", "least_change_taken_as_resolved": "26%"}, "refractive index": {"bar": "missed, with an error in a change of 4.1% among films, against a bar of 3.5% and 19% for predicting no change", "least_change_taken_as_resolved": "7%"}, "dielectric constant κ": {"bar": "missed, with an error in a change of 37% (45% among films), against a bar of 15% and 90% for predicting no change", "least_change_taken_as_resolved": "57%"}, "Tauc gap": {"bar": "missed, with an error in a change of 23%, against a bar of 9% and 39% for predicting no change", "least_change_taken_as_resolved": "26%"}, "mean bond length": {"bar": "missed, with an error in a change of 2.7% among films, against a bar of 2% and 22% for predicting no change", "least_change_taken_as_resolved": "4%"}, "mean coordination number": {"bar": "missed, with an error in a change of 13% (15% among films), against a bar of 10% and 69% for predicting no change", "least_change_taken_as_resolved": "17%"}}}, "known_limit": "In the comparison with measurements, five of nine films with much La or Zr had a calculated κ of 1.6 to 1.8 times the measured one, though two of LaLuO₃ had a third too little. So a rise in κ that comes from adding either may not be real.", "atoms_in_the_cell": {"Hf": 12, "O": 65, "Zn": 5, "Zr": 18}, "density_g_per_cm3": 6.949, "youngs_modulus_gpa": 158.407, "mean_coordination": 6.286, "mean_bond_length_angstrom": 2.116, "formation_energy_ev_per_atom": -3.478, "bulk_modulus_gpa": 153.561, "shear_modulus_gpa": 59.638, "failures": [], "structure_from_the_learned_potential": {"cubic_cell_side_angstrom": 10.752, "positions_angstrom": {"Hf": [[1.79, 2.046, 9.406], [3.081, 0.036, 3.682], [9.736, 4.633, 8.405], [5.482, 1.67, 5.597], [8.813, 7.377, 10.678], [0.763, 6.314, 2.812], [1.553, 2.378, 2.079], [0.361, 10.113, 1.08], [6.349, 5.566, 2.994], [7.404, 7.211, 7.804], [9.035, 6.033, 5.082], [3.436, 4.918, 0.288]], "O": [[7.498, 1.683, 2.634], [5.073, 5.3, 4.752], [5.897, 0.596, 0.799], [6.707, 9.554, 2.749], [4.642, 3.276, 6.613], [4.447, 4.497, 2.15], [7.604, 8.937, 0.435], [7.892, 6.085, 9.388], [9.984, 5.053, 3.561], [2.066, 4.243, 5.76], [2.32, 2.182, 4.115], [5.238, 3.245, 10.743], [3.957, 0.26, 5.533], [0.644, 8.65, 6.965], [3.232, 3.733, 8.959], [3.647, 1.092, 9.674], [4.994, 2.588, 3.889], [9.364, 0.562, 0.101], [7.225, 2.581, 6.06], [3.417, 9.191, 7.734], [0.82, 8.446, 2.371], [7.066, 6.48, 1.09], [5.973, 8.557, 8.253], [7.656, 7.027, 3.778], [8.725, 8.392, 8.736], [7.589, 4.578, 4.44], [9.067, 9.962, 5.017], [4.025, 9.658, 2.347], [6.732, 0.03, 5.541], [10.242, 6.529, 1.171], [10.609, 5.722, 6.561], [5.069, 5.909, 10.141], [5.061, 7.112, 2.738], [1.204, 0.273, 2.851], [2.656, 6.417, 9.631], [2.415, 6.454, 4.278], [2.085, 1.813, 7.278], [10.601, 7.422, 4.509], [2.185, 6.235, 1.291], [2.236, 3.333, 0.43], [10.344, 8.764, 10.542], [8.164, 5.34, 6.921], [4.628, 8.74, 10.526], [8.922, 0.15, 7.627], [2.088, 9.36, 4.803], [3.047, 6.572, 7.1], [3.562, 1.405, 1.937], [0.438, 0.47, 5.696], [1.707, 4.303, 2.891], [10.551, 6.213, 9.364], [8.285, 7.788, 6.097], [0.871, 0.162, 8.744], [9.796, 2.223, 4.434], [10.292, 2.787, 1.743], [5.618, 6.176, 7.446], [5.459, 0.929, 7.634], [6.373, 3.86, 8.489], [9.958, 2.925, 6.899], [2.053, 9.212, 0.137], [9.534, 10.08, 2.45], [1.345, 1.024, 0.429], [0.243, 3.287, 9.28], [8.569, 3.783, 9.942], [5.448, 8.454, 5.371], [7.095, 4.003, 1.785]], "Zn": [[9.523, 9.1, 6.968], [3.09, 4.638, 7.321], [9.746, 10.265, 9.229], [4.176, 7.267, 4.486], [9.738, 2.465, 10.641]], "Zr": [[1.351, 6.938, 6.069], [5.53, 2.326, 1.86], [5.147, 9.796, 6.928], [5.807, 8.294, 1.332], [6.798, 4.679, 10.473], [3.327, 4.16, 4.081], [6.329, 4.529, 6.386], [7.281, 8.944, 4.533], [0.863, 2.543, 5.796], [8.768, 1.201, 6.017], [4.904, 2.535, 8.745], [4.268, 7.264, 8.709], [3.637, 10.459, 0.432], [0.127, 9.55, 4.064], [7.851, 0.017, 1.446], [1.803, 10.416, 7.061], [1.126, 7.268, 10.622], [8.87, 3.286, 3.069]]}}, "structure_relaxed_by_dft": {"cubic_cell_side_angstrom": 10.717, "positions_angstrom": {"Hf": [[1.784, 2.049, 9.375], [3.077, 0.032, 3.675], [9.695, 4.649, 8.385], [5.456, 1.669, 5.585], [8.791, 7.334, 10.659], [0.757, 6.27, 2.806], [1.545, 2.365, 2.077], [0.355, 10.083, 1.081], [6.329, 5.549, 2.981], [7.39, 7.192, 7.782], [9.005, 6.01, 5.067], [3.426, 4.899, 0.268]], "O": [[7.452, 1.656, 2.636], [5.049, 5.288, 4.735], [5.865, 0.584, 0.779], [6.681, 9.514, 2.728], [4.61, 3.269, 6.595], [4.43, 4.471, 2.145], [7.561, 8.902, 0.417], [7.883, 6.051, 9.352], [9.96, 5.008, 3.566], [2.041, 4.239, 5.738], [2.319, 2.168, 4.095], [5.207, 3.241, 10.714], [3.923, 0.265, 5.537], [0.649, 8.637, 6.913], [3.222, 3.732, 8.941], [3.635, 1.092, 9.62], [4.968, 2.569, 3.877], [9.357, 0.548, 0.116], [7.19, 2.59, 6.033], [3.42, 9.167, 7.711], [0.818, 8.396, 2.339], [7.053, 6.446, 1.093], [5.973, 8.544, 8.244], [7.649, 7.004, 3.755], [8.715, 8.367, 8.709], [7.559, 4.564, 4.421], [9.053, 9.93, 5.02], [4.03, 9.624, 2.33], [6.709, 0.034, 5.514], [10.197, 6.481, 1.186], [10.568, 5.712, 6.566], [5.061, 5.907, 10.121], [5.034, 7.08, 2.72], [1.201, 0.259, 2.846], [2.643, 6.389, 9.605], [2.408, 6.409, 4.256], [2.081, 1.824, 7.255], [10.569, 7.381, 4.488], [2.191, 6.196, 1.303], [2.217, 3.321, 0.427], [10.3, 8.724, 10.535], [8.135, 5.324, 6.899], [4.585, 8.715, 10.465], [8.869, 0.177, 7.624], [2.119, 9.278, 4.756], [3.032, 6.561, 7.082], [3.546, 1.393, 1.928], [0.48, 0.457, 5.655], [1.681, 4.277, 2.884], [10.507, 6.21, 9.358], [8.258, 7.761, 6.07], [0.87, 0.163, 8.721], [9.762, 2.201, 4.415], [10.255, 2.755, 1.731], [5.599, 6.174, 7.42], [5.467, 0.937, 7.612], [6.357, 3.86, 8.461], [9.91, 2.918, 6.868], [2.039, 9.181, 0.136], [9.49, 10.024, 2.458], [1.378, 1.004, 0.427], [0.243, 3.293, 9.232], [8.531, 3.759, 9.913], [5.437, 8.437, 5.345], [7.075, 3.977, 1.79]], "Zn": [[9.493, 9.085, 6.949], [3.077, 4.627, 7.293], [9.708, 10.219, 9.198], [4.126, 7.311, 4.436], [9.719, 2.457, 10.587]], "Zr": [[1.349, 6.916, 6.047], [5.502, 2.313, 1.861], [5.16, 9.768, 6.918], [5.763, 8.272, 1.308], [6.779, 4.66, 10.443], [3.318, 4.162, 4.063], [6.3, 4.528, 6.362], [7.272, 8.92, 4.505], [0.854, 2.54, 5.764], [8.73, 1.217, 6.011], [4.894, 2.53, 8.717], [4.249, 7.255, 8.687], [3.607, 10.446, 0.418], [0.132, 9.506, 4.052], [7.82, 0.007, 1.432], [1.821, 10.397, 7.041], [1.135, 7.254, 10.625], [8.83, 3.27, 3.054]]}}, "run_times": ["melt and quench on the learned potential PET-MAD-S 1.6 (with VASP's single points, to correct its pressure), 6 runs (100 to 103 atoms): 6,151 to 8,101 s each on 4 vCPUs (AMD EPYC).", "r²SCAN+rVV10 relaxation in VASP, 6 runs (100 to 103 atoms): 479 to 2,205 s each on 16 vCPUs (AMD EPYC, Intel Xeon).", "r²SCAN response to a field in VASP, 4 runs (100 to 103 atoms): 944 to 2,025 s each on 16 vCPUs (AMD EPYC, Intel Xeon).", "r²SCAN+rVV10 force constants in VASP, 4 runs (100 to 103 atoms): 1,011 to 1,507 s each on 16 vCPUs (AMD EPYC, Intel Xeon).", "r²SCAN+rVV10 elastic constants in VASP, 6 runs (100 to 103 atoms): 1,952 to 6,869 s each on 16 vCPUs (AMD EPYC, Intel Xeon).", "HSE06 levels in VASP, 4 runs (100 to 103 atoms): 171 to 365 s each on 16 vCPUs (AMD EPYC, Intel Xeon).", "r²SCAN optical spectrum in VASP, 4 runs (100 to 103 atoms): 532 to 1,374 s each on 16 vCPUs (AMD EPYC)."]}